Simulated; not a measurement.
{"formula": "La3Mg3Pt2In", "space_group": "P-62m", "property": "plasma frequency and Fermi velocity", "method": {"name": "r²SCAN", "program": "The DFT code and BoltzTraP2 26.3.1", "known_error": "In our tests on 28 metals, its plasma frequencies missed the measured ones by 13% in the median and were mostly too high, most of all in the magnets Fe and FeSn, at 1.7 and 2.6 times the measured."}, "notes": ["BoltzTraP2 interpolated the bands from 209 irreducible k-points. The sums over the Fermi surface are at 300 K, without spin–orbit coupling. The plasma frequency is Drude's, unscreened. All electrons are taken to have one mean free path λ, which isn't calculated. Correlations that make electrons heavier are left out."], "structure": {"cell": {"a": 7.628, "c": 4.428}, "sites": [["La", "3f", 0.4315, 0, 0], ["Mg", "3g", 0.7515, 0, 0.5], ["Pt", "2d", "1/3", "2/3", 0.5], ["In", "1a", 0, 0, 0]], "relaxed_in": "r²SCAN", "starting_structure": "a calculated one from the Open Quantum Materials Database"}, "values": {"plasma_frequency_eV": 3.12, "rms_fermi_velocity_1e5_m_per_s": 4.09, "resistivity_times_mean_free_path_1e-16_ohm_m2": 21.8, "lowest_plasma_frequency_eV": 2.21, "highest_plasma_frequency_eV": 4.41, "resistivity_times_mean_free_path_along_best_axis_1e-16_ohm_m2": 11.6, "resistivity_times_mean_free_path_along_worst_axis_1e-16_ohm_m2": 39.0}, "ground_state": {"method": "r²SCAN", "program": "dft", "energy_above_hull_meV_per_atom": 52, "magnetic_order": "none"}, "notes_on_the_results": {"notes": ["The plasma frequency is 2.21 eV in the ab plane and 4.41 along c, with a root mean square of 3.12. On their own k-mesh, these sums have 0.55 states per eV and atom at the Fermi level.", "The resistivity times λ is 39.0 × 10⁻¹⁶ Ω m² in the ab plane and 11.6 along c, with a harmonic mean of 21.8."]}, "run_times": {"this_property": ["r²SCAN single point with band energies, 2 runs (9 atoms, 225 k-points): 41 s (bands at 42 k-points) and 63 s (bands at 96 k-points) on 4 vCPUs (Intel Xeon).", "r²SCAN single point with band energies, 3 runs (9 atoms, 225 k-points): from 19 s (bands at 320 k-points) to 39 s (bands at 209 k-points) on 16 vCPUs (Intel Xeon), summing to 86 s.", "BoltzTraP2, band interpolation and Boltzmann transport, 3 runs (9 atoms, 6 bands): from 3 s (42 irreducible k-points) to 4 s (96 irreducible k-points) on 4 vCPUs (Intel Xeon), summing to 10 s.", "Together these used 31 vCPU-minutes."]}}